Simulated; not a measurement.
{"film": "amorphous In–Ga–Zn oxide (In:Ga:Zn = 2:1:2)", "defect": "one H in an oxygen vacancy", "method": "Plane-wave PAW DFT in VASP 6.6.1, with the potentials In_d, Ga_d_GW, Zn, O and H, at 450 eV, in a periodic amorphous cell of about 72 metal atoms, made self-consistent at the one k-point (¼, ¼, ¼). Each run begins with a rough one in PBEsol, which in a charged cell gives a BRMIX warning, as it starts from neutral atoms. Every run is a single point at a structure that r²SCAN relaxed in our DFT code, in a cell that a learned potential had quenched. A defect's structure is a minimum from a search about one site. It needn't be the lowest there, nor its charge the stable one. The cell has one defect for about 100 O, and a uniform background cancels any charge. Its O are matched to the perfect film's by the least movement, which also names any vacant site, and a distance from the defect is from the nearest of that site and its H. r²SCAN and LAK are meta-GGAs, and HSE06 is a screened hybrid. A quadrupole coupling, as NMR sees it, is C_Q = eQV_zz/h, where V_zz is the largest principal value in size of the electric field gradient at the nucleus, with the atoms at rest and no spin. η is that tensor's asymmetry, from 0 to 1, and near 1 the sign of C_Q means little. Q is 2.85783 for ²H, −25.58 for ¹⁷O, 772 for ¹¹⁵In, 107 for ⁷¹Ga and 122 for ⁶⁷Zn, in mb (Pyykkö, Mol. Phys. 116, 1328, 2018), the last good to 8%. The cores are frozen, so their polarisation is left out. The atoms described are any H, any hydroxyl's O, the nearest metal to any H on metal and, where electrons are trapped, the nearby metal or pair of metals whose spheres gain most s electrons in r²SCAN. Beside an H, those must also match the metals that hold the electrons in our DFT code. If that leaves no O or no metal, the most changed one is added, which is that within 4 Å whose 1s level the defect moves most, up or down. In, Ga and Zn count as bonded to O within 2.65, 2.35 and 2.5 Å, and to H within 2.45, 2.2 and 2.25, and H to O within 1.3.", "film's_making": "The film is modelled by 7 cubic, periodic and stoichiometric cells of 161 atoms, with no surface and no hydrogen of their own. A learned potential cooled each from a melt, at 10 K/ps from 1,900 to 700 K, at no pressure. 1 more of this film's cells was dropped for beginning to crystallise. r²SCAN relaxed the cells to zero pressure, though a cube keeps a shear stress of about 1 GPa, and aged them: it put a vacancy (neutral, and +2) or a proton at each O, or a hydride beside each metal atom, relaxed, undid that and relaxed again, and kept any form that was over 0.04 eV lower with no O–O or metal–metal bond. A wider search can still find lower ones. A sputtered or ALD film isn't made so, and its structure may differ.", "known_errors": "Against PySCF's r²SCAN with all electrons in 11 small molecules, the gradients at In, Ga and Zn were on average 10 to 12% too small with the usual potentials, and 2 to 4% with semicore ones, which free the next s and p shells. With either they were about 4% too small at O, and 3% too large at H. In four cells of amorphous InGaZnO₄, semicore potentials raised In's by 10%, Ga's by 9% and Zn's by 4%. No value here is corrected for that. In five defects' cells with the usual potentials, a cutoff of 600 eV or four k-points moved an element's in r²SCAN by under 1% on average. No larger cell was tried, and no second code has repeated a film.", "lab_check": "Against seven measured couplings of Zn, Ga and O in crystalline oxides and hydroxides, r²SCAN's median miss was 20%, which misses our bar of 15%, LAK's 20% and HSE06's 18%. r²SCAN's were 20 to 26% too small at three Ga, 43% at the one Zn, and up to 17% too large at three O. With semicore potentials, which we tried afterwards, its median miss was 18%. We found none at In or H, or in a film.", "series": "Quadrupole couplings: single H atoms in oxygen vacancies in amorphous In–Ga–Zn oxide (In:Ga:Zn = 2:1:2)", "cell": {"name": "cell 3, site 140", "atoms_with_no_defect": "In28 Ga14 Zn28 O91", "side_Å": 12.62, "film's_density_g/cm³": 6.03}, "charge": "−1", "hydrogen_is": "H on metal", "metals_about_the_vacant_site_in_the_perfect_film": "In2Zn2", "atoms_within_4_Å_of_the_defect_or_described_below,_by_their_numbers_in_this_cell,_xyz_in_Å": "the vacant site: -0.20 -0.10 -0.47; H 160: 0.00 0.00 0.00; O 89: 0.08 -1.01 -2.10; In 23: -1.42 0.79 1.02; Zn 58: 0.56 -1.93 -0.35; In 26: 1.32 1.64 -0.33; Zn 47: -1.81 -0.50 -2.22; O 93: -2.50 0.85 -0.94; O 146: -0.33 -0.51 2.52; O 157: 0.07 2.30 1.37; O 130: 2.30 0.58 1.26; Ga 39: 0.94 0.56 -2.82; O 145: 0.16 2.04 -2.11; Ga 30: 1.56 -0.71 2.41; O 122: 1.71 -2.23 1.27; O 124: 2.53 0.49 -1.83; O 77: -0.83 -3.04 0.51; O 113: -2.83 -0.76 1.48; Zn 69: -1.43 -2.11 2.07; O 92: -2.92 -1.87 -1.49; Zn 46: -3.76 -0.74 -0.27; Zn 67: 3.02 -1.51 -1.86; Zn 61: -0.24 -2.42 -3.47; Ga 37: -2.92 2.59 -1.38; Ga 35: 1.95 -3.78 -1.21", "about_this_form": ["A wider search in r²SCAN has since found a lower form at this site and charge.", "In r²SCAN this form's highest filled level lies over the conduction edge or within 0.3 eV of it, so in a larger cell the band may take its electrons.", "Its H is bonded as at charge +1, and metals nearby trap the two further electrons. Except in Ga-rich films with no In, such forms nearly always lie over their site's form at +1 in HSE06, even with the Fermi level at the conduction edge."], "nuclei": [{"nucleus": "²H of atom 160", "is": "an H on metal", "neighbours_(and_how_many_O_each_metal_has)": "In at 1.92 Å (5 O), Zn at 2.04 Å (3 O), In at 2.13 Å (5 O); nearest O at 2.33 and 2.60 Å", "C_Q_MHz": {"r²SCAN": -0.03, "LAK": -0.031, "HSE06": -0.032}, "η": {"r²SCAN": 0.87, "LAK": 0.86, "HSE06": 0.82}}, {"nucleus": "¹⁷O of atom 92", "is": "the most changed O within 4 Å", "neighbours_(and_how_many_O_each_metal_has)": "Zn at 1.87 Å (4 O), Zn at 1.91 Å (4 O), In at 2.03 Å (5 O)", "from_the_defect_Å": 3.4, "in_the_perfect_film": "Zn at 1.91 Å (4 O), Zn at 2.08 Å (4 O), In at 2.09 Å (5 O), In at 2.22 Å (5 O)", "moved_from_there_Å": 0.11, "in_the_perfect_film_in_r²SCAN": {"C_Q_MHz": 2.37, "η": 0.52}, "C_Q_MHz": {"r²SCAN": 3.95, "LAK": 3.72, "HSE06": 4.11}, "η": {"r²SCAN": 0.57, "LAK": 0.55, "HSE06": 0.6}}, {"nucleus": "¹¹⁵In of atom 23", "is": "the nearest metal to an H on metal", "neighbours": "O at 2.14, 2.16, 2.16, 2.23 and 2.27 Å; H at 1.92 Å; nearest metal Zn at 3.08 Å", "from_the_defect_Å": 1.92, "in_the_perfect_film": "O at 2.11, 2.14, 2.16, 2.22, 2.25 and 2.30 Å; nearest metal Zn at 3.06 Å", "moved_from_there_Å": 0.15, "in_the_perfect_film_in_r²SCAN": {"C_Q_MHz": 192, "η": 0.68}, "C_Q_MHz": {"r²SCAN": 183, "LAK": 183, "HSE06": 192}, "η": {"r²SCAN": 0.84, "LAK": 0.85, "HSE06": 0.85}}, {"nucleus": "⁷¹Ga of atom 35", "is": "a metal with a share of the trapped electrons", "neighbours": "O at 1.86, 1.87 and 1.96 Å; nearest metal Zn at 2.47 Å", "from_the_defect_Å": 4.33, "in_the_perfect_film": "O at 1.79, 1.83, 1.84 and 1.88 Å; nearest metal In at 2.85 Å", "moved_from_there_Å": 0.19, "s_electrons_gained_in_r²SCAN": 0.12, "in_the_perfect_film_in_r²SCAN": {"C_Q_MHz": -17.7, "η": 0.69}, "C_Q_MHz": {"r²SCAN": -26.6, "LAK": -28.4, "HSE06": -28.6}, "η": {"r²SCAN": 0.73, "LAK": 0.68, "HSE06": 0.68}}], "other_atoms_within_4_Å": {"columns": "the atom (and its neighbours), its distance from the defect in Å, C_Q in MHz in the perfect film in r²SCAN, the same here in r²SCAN, LAK and HSE06, and η here in r²SCAN", "rows": ["O 89 (GaZn3) 1.88 2.16 -2.14 -2.05 -2.12 0.85", "Zn 58 (3 O and 1 H, was 4 O) 1.99 16.6 20.2 20.7 20.6 0.71", "In 26 (5 O and 1 H, was 6 O) 2.13 134 139 138 146 0.70", "Zn 47 (4 O) 2.41 -25.5 20.7 21.2 21.2 0.43", "O 93 (InGaZn2) 2.52 -2.51 2.77 2.59 2.90 0.57", "O 146 (In2GaZn) 2.60 -1.92 -1.97 -1.93 -2.02 0.77", "O 157 (In3Zn) 2.68 -2.35 -2.69 -2.61 -2.80 0.40", "O 130 (In2GaZn) 2.68 3.12 3.42 3.29 3.51 0.68", "Ga 39 (4 O, was 5 O) 2.69 -11.0 -25.9 -25.8 -27.0 0.53", "O 145 (InGaZn) 2.72 4.62 5.50 5.18 5.70 0.14", "Ga 30 (5 O) 2.96 -12.7 11.8 11.9 12.2 0.57", "O 122 (GaZn3) 3.09 -1.68 -1.65 -1.62 -1.70 0.54", "O 124 (InGaZn2) 3.11 1.63 1.92 1.81 2.05 0.39", "O 77 (InZn3) 3.17 -1.27 1.47 1.42 1.47 0.50", "O 113 (In2Zn2) 3.28 -1.48 -1.12 -1.03 -1.20 0.93", "Zn 69 (4 O) 3.29 19.8 19.3 19.8 19.8 0.85", "Zn 46 (4 O) 3.62 -25.9 28.9 29.3 29.4 0.92", "Zn 67 (3 O, was 4 O) 3.78 8.4 -15.5 -15.1 -15.6 0.16", "Zn 61 (4 O) 3.79 10.7 14.7 15.0 14.9 0.45", "Ga 37 (4 O) 3.93 -11.2 9.5 9.4 9.8 0.94"]}, "run_times": ["r²SCAN ground state, with core levels and field gradients, in VASP, 2 runs (161 atoms): 564 to 730 s each on 16 vCPUs (AMD EPYC).", "LAK ground state, with core levels and field gradients, in VASP (161 atoms): 895 s on 16 vCPUs (AMD EPYC).", "HSE06 ground state, with core levels and field gradients, in VASP (161 atoms): 3,289 s on 16 vCPUs (AMD EPYC)."]}